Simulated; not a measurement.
{"formula": "Sr3MgPtO6", "space_group": "R-3c", "property": "orbital make-up of the electronic states", "method": {"name": "r²SCAN, with Löwdin's projections of the states", "program": "our DFT code", "known_error": "In our tests on 61 crystals, our DFT code and VASP agreed within 0.05 eV on a centre and 1 point on a share nine times in ten, but another choice of orbitals often changes a share by 10 to 60% of itself, and typically moves a centre by 0.1 eV, or by 0.3 for an early metal's d and 0.7 for a metal's p."}, "notes": ["Our DFT code projects the states on free atoms' orbitals, made orthogonal by Löwdin's method, and our own script averages over energy, so counts and shares are approximate.", "A shell's centre is the mean energy of the middle 80% of its filled states, over all its element's atoms, and its marks are the means around their 10% and 90% points. Its count includes its share of the bonds, so a formally empty shell has one too.", "What a shell has below the lowest energy that is counted, as in the 2s bands of N, O and F, is left out, so its count can be short.", "Energies are from the valence-band top, and states are counted down to −12 eV. A shell may have gaps between its marks, so its centre is a mean and needn't be a level. Weight in a distant band can pull a mark far out, and the centre too.", "The shares of the highest filled and the lowest empty state are means over any states that are degenerate with them. Those within 0.3 eV can differ, since a flatter band nearby can outweigh that state.", "The rest of the states lies in shells that aren't named, such as most elements' outer s, or in no orbital, as between the atoms. Most metals' empty p shells aren't projected on, so their neighbours' counts and shares take in part of that weight.", "The empty d shell of Sr is projected on for the shares, and not for the counts.", "The d shell of Sr is wide enough to take in part of the neighbours' states, so its weight in the filled states can be too high.", "These states are calculated without spin–orbit coupling, which would split Pt 5d.", "The remaining notes are on the crystal's structure and ground state.", "In our tests on compounds of Rh, Ir, Pd, Pt or Au with oxygen or a halogen, the gap in r²SCAN was typically 30 to 50% narrower than HSE06's, which may itself be too wide."], "values": {"filled_shells": {"Pt 5d": {"electrons_per_atom": 7.6, "centre_eV": -3.71, "lower_mark_eV": -5.6, "upper_mark_eV": -0.3}, "O 2p": {"electrons_per_atom": 5.2, "centre_eV": -2.57, "lower_mark_eV": -5.2, "upper_mark_eV": -0.8}}, "shares_within_0.3_eV_of_the_valence_band_top_percent": {"O 2p": 55, "Pt 5d": 40, "Sr 4d": 3, "the rest": 3}, "shares_within_0.3_eV_of_the_conduction_band_bottom_percent": {"Pt 5d": 44, "O 2p": 40, "Sr 4d": 6, "the rest": 9}, "shares_of_the_highest_filled_state_percent": {"O 2p": 58, "Pt 5d": 39, "Sr 4d": 1, "the rest": 2}, "shares_of_the_lowest_empty_state_percent": {"Pt 5d": 44, "O 2p": 37, "Sr 4d": 8, "the rest": 10}}, "structure": {"cell": {"a": 9.636, "c": 11.113}, "sites": [["Sr", "18e", 0.3654, 0, 0.25], ["Mg", "6a", 0, 0, 0.25], ["Pt", "6b", 0, 0, 0], ["O", "36f", 0.0212, 0.1724, 0.3841]], "relaxed_in": "r²SCAN", "starting_structure": "a measured one from the Crystallography Open Database"}, "ground_state": {"method": "r²SCAN", "program": "our DFT code", "energy_above_hull_meV_per_atom": 0, "magnetic_order": "none"}, "run_times": {"this_property": ["Our DFT code, r²SCAN single point with density of states, 2 runs (22 atoms, 4×4×4 k-mesh, 9×9×9 k-mesh for the density of states): 29 to 37 s each on 16 vCPUs.", "Of these, the runs added for the analysis of the shells used 9.9 vCPU-minutes.", "Of these, the runs added for the analysis of the band edges used 7.7 vCPU-minutes."]}}